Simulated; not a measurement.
{"formula": "CaGa2As2", "space_group": "P6_3/mmc", "property": "point defect", "of": {"defect": "Te on As's site"}, "method": {"name": "r²SCAN supercell at one k-point, searched from several starting structures in PBEsol, corrected for its size, and set against HSE06's band edges", "program": "VASP 6.6.1, with our DFT code for the band edges and the permittivity, and pydefect 0.10.1 for the correction"}, "caution": "Some of these results are doubtful; see the notes after them.", "structure": {"cell": {"a": 3.975, "c": 16.729}, "sites": [["Ca", "2a", 0, 0, 0], ["Ga", "4f", "1/3", "2/3", 0.1769], ["As", "4f", "1/3", "2/3", 0.6153]], "relaxed_in": "r²SCAN", "starting_structure": "a guess, made by putting other elements into another crystal's structure, and relaxing or resizing it with learned potentials"}, "values": {"host_band_gap_eV": 0.48, "stable_charges": [1, -1], "further_charges_may_be_stable": true, "transition_levels": [{"charges": "+1/-1", "above_valence_band_eV": 0.43, "below_conduction_band_eV": 0.05}], "formation_energy_with_fermi_level_at_valence_band_top_eV": {"+1": 1.58, "-1": 2.44}, "formation_energy_with_fermi_level_in_mid_gap_eV": 1.82, "growth_for_these_energies": {"favours_the_defect": "most", "chemical_potentials_from_elements_at_0_K_eV": {"Te": -1.78, "As": -0.9}, "in_equilibrium_with": ["solid GaAs from the Materials Project", "solid CaGa₄ from the Materials Project", "solid CaTe from the Materials Project"]}}, "ground_state": {"method": "r²SCAN", "program": "our DFT code", "energy_above_hull_meV_per_atom": 0, "magnetic_order": "none"}, "notes_on_the_results": {"notes": ["Charges from +1 to −1 were calculated, in a supercell of 70 atoms whose images lie 10.5 Å apart. There, at one mean-value k-point, away from Γ, VASP relaxed twelve defect structures with PBEsol, and then, with r²SCAN, the best at each charge that the defect held. A relaxation stops, often at its first step in the second functional, once it is predicted to gain under 4 meV more in the first or 8 meV in the second, and that gain is counted. One that runs out of steps may have up to 50 meV left. The size correction (after Kumagai and Oba) uses a static permittivity of 16 to 20 by axis, from our DFT code's perturbation theory with r²SCAN. That functional gives this crystal a direct gap of only 0.44 eV, so the permittivity is a rough one, from a coarse k-mesh that avoids the points of high symmetry.", "Aligned by the mean electrostatic potential, HSE06's valence-band top lies 0.09 eV below r²SCAN's, and its conduction-band bottom 0.14 eV above r²SCAN's, whose gap is 0.25 eV with the supercell's settings. Unless it is said below, a deep level stays put while those edges move, so its depth changes by that edge's shift.", "The level (+1/−1) takes more than one electron at once, but there the charge 0 lies 0.04 eV higher by a hydrogen-like estimate, so near that a negative U isn't shown.", "At a charge of +1, it has 3 Ga at 2.76 Å and 3 Ca at 3.18 Å, where As had 3 Ga at 2.52 Å and 3 Ca at 3.00 Å. At a charge of −1, it has 2 Ga at 2.70 Å and 3 Ca at 3.13 Å, where As had 3 Ga at 2.52 Å and 3 Ca at 3.00 Å (of which 1 Ga is now 4.03 Å away), and one Ga atom has moved 1.6 Å away from the defect's site.", "The level (+1/−1) lies so near the conduction-band bottom that the charge −1 may not be stable. Only the nearest neighbours are listed, so longer bonds may be left out.", "The remaining notes are on the crystal's structure and ground state.", "In r²SCAN, a gap as narrow as this crystal's is often half the real one, or less."], "on_the_method": {"known_error": "Twenty donors' levels were 0.15 eV from measured ones on average, but the seven deeper than 0.1 eV were 0.4 off and the worst 1.4; formation energies were 0.5 eV off for Schottky and Frenkel pairs, nearly all in halides, and a like calculation of neutral oxygen vacancies was 0.8 eV off."}}, "run_times": {"this_property": ["Our DFT code, r²SCAN single point (10 atoms, 72 k-points): 11 s on 4 vCPUs (Intel Xeon).", "Our DFT code, HSE06 single point with band energies, 2 runs (10 atoms, 98 k-points): 47 s (bands at 1 k-point) and 58 s (bands at 3 k-points) on 16 vCPUs (AMD EPYC).", "Our DFT code, r²SCAN single point with band energies (10 atoms, 128 k-points, bands at 4 k-points): 11 s on 4 vCPUs (Intel Xeon).", "Our DFT code, r²SCAN DFPT permittivity and Born charges with their ground state (10 atoms, 72 k-points): 87 s on 16 vCPUs (AMD EPYC).", "Our DFT code, r²SCAN DFPT Γ-point phonons with their ground state (10 atoms, 72 k-points): 12 min on 16 vCPUs (Intel Xeon).", "pydefect, finite-size charge corrections, 11 runs: 2 s each on 4 vCPUs, summing to 22 s.", "Its runs, timed or not, include those on the perfect crystal, and any on an element, but not those behind its hull of competing phases."]}}